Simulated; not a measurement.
{"formula": "CaPd2Sn2", "space_group": "P4/nmm", "property": "relaxed structure and formation energy", "method": {"name": "r²SCAN", "program": "dft", "known_error": "On alloys and other crystals with few anions or none in our tests, it missed measured formation enthalpies by 0.05 eV per atom and volumes by 1.5% on average. Its competing phases and elements may have used any of our builds. Put on one zero, their energies agreed within 0.13 meV per atom in nine of ten, but about one magnetic run in fifty ended in another state."}, "notes": ["The values with spin–orbit coupling rest on a further run, with no atom moved. All the others leave it out.", "The hull is built from a list of measured and predicted phases of these elements, in the same method. Most of those were relaxed by a learned potential and then loosely by DFT, which in a few left the potential's cell as it was.", "In our tests the cohesive energies of 22 transition metals missed by 0.4 eV per atom on average, and a compound carries its elements' errors in proportion.", "The states at the Fermi level are averaged over about 0.1 eV.", "A label such as Pd1 counts that element's sites, in the structure's order.", "The formation energy is relative to fcc Ca, fcc Pd (ferromagnetic in r²SCAN, unlike the real metal; the moments lower that metal by about 10 meV per Pd atom) and grey Sn.", "r²SCAN puts grey tin, the reference for Sn, about 0.1 eV per atom too far below white tin, the metal (against the real difference in Mehl et al., arXiv:2010.07168). So a metal's formation energy can be about 0.1 eV too high for each Sn atom, as our fit to measured intermetallics also finds, with a wide scatter. That changes its energy above the hull only where elemental Sn is a competing phase."], "caution": "Some of these results are doubtful; see the notes after them.", "structure": {"origin_choice": 2, "cell": {"a": 4.519, "c": 10.914}, "sites": [["Ca", "2c", 0.25, 0.25, 0.2436], ["Pd", "2a", 0.75, 0.25, 0], ["Pd", "2c", 0.25, 0.25, 0.6348], ["Sn", "2b", 0.75, 0.25, 0.5], ["Sn", "2c", 0.25, 0.25, 0.8739]], "relaxed_in": "r²SCAN", "before_relaxation": {"source": "a calculated one from the Alexandria database", "space_group": "P2_1/m", "cell": {"a": 4.524, "b": 4.523, "c": 11.131, "beta": 90.56}, "sites": [["Ca", "2e", 0.2461, 0.25, 0.2449], ["Pd", "2e", 0.2536, 0.25, 0.6372], ["Pd", "2e", 0.7603, 0.25, 0.0001], ["Sn", "2e", 0.2576, 0.25, 0.873], ["Sn", "2e", 0.7503, 0.25, 0.5]]}}, "values": {"formation_energy_eV_per_atom": -0.696, "energy_above_hull_meV_per_atom": 11, "cohesive_energy_eV_per_atom": 4.06, "band_gap_eV": 0.0, "states_at_fermi_level_per_eV_per_atom": 0.43, "unenhanced_sommerfeld_coefficient_mJ_per_K2_per_mol_of_atoms": 1.02, "density_g_per_cm3": 7.31, "volume_Å3_per_atom": 22.29, "magnetic_order": "none", "formation_energy_with_spin_orbit_eV_per_atom": -0.692, "band_gap_with_spin_orbit_eV": 0.0, "states_at_fermi_level_with_spin_orbit_per_eV_per_atom": 0.44, "dimensions_of_bonding": 3, "is_polar": false, "nearest_neighbours_Å": {"Pd–Sn": 2.61, "Ca–Sn": 3.44}, "neighbours": {"Ca": "8 Sn (4 at 3.44 and 4 at 3.60 Å) and 8 Pd (4 at 3.46 and 4 at 3.49 Å) [1 more Sn at 4.03 Å]", "Pd1": "4 Sn at 2.65 Å, 4 Pd at 3.20 Å and 4 Ca at 3.49 Å", "Pd2": "5 Sn (1 at 2.61 and 4 at 2.70 Å) and 4 Ca at 3.46 Å", "Sn1": "4 Pd at 2.70 Å, 4 Sn at 3.20 Å and 4 Ca at 3.60 Å [distorted cuboctahedron]", "Sn2": "5 Pd (1 at 2.61 and 4 at 2.65 Å) and 4 Ca at 3.44 Å [1 more Ca at 4.03 Å]"}, "lowest_mixture_of_other_formulas": [{"formula": "CaPdSn", "space_group": "Pnma", "share_of_atoms": 0.6, "formation_energy_eV_per_atom": -0.843, "structure_is_from": "the Materials Project"}, {"formula": "PdSn", "space_group": "Pnma", "share_of_atoms": 0.4, "formation_energy_eV_per_atom": -0.503, "structure_is_from": "the Materials Project"}], "energy_above_that_mixture_meV_per_atom": 11}, "notes_on_the_results": {"notes": ["DFT reaches this structure both by itself and after a learned potential has taken the relaxation's first steps. No distortion of lower symmetry was looked for, except any that an order of spins or orbitals brings, so the crystal may be unstable against one.", "The crystal's relaxation began in space group P2_1/m with 10 atoms in the primitive cell, and ended within 0.03 Å of the higher symmetry of space group P4/nmm.", "Learned potentials relaxed some other structures of this formula and put them higher, and DFT didn't calculate them, so one may still be lower.", "No lower state came from starting with parallel or opposed spins."]}, "run_times": {"relaxation_and_ground_state": ["The learned potential PET-MAD, first guess at the structure, which DFT may not use (10 atoms): 12 s on 4 vCPUs (AMD EPYC).", "r²SCAN single point, 3 runs (10 atoms): from 12 s (144 k-points, light settings) to 18 s (50 k-points, spin-polarised) on 4 vCPUs (AMD EPYC), summing to 44 s.", "r²SCAN single point, 7 runs (spin-polarised, light settings): from 9 s (10 atoms, 144 k-points) to 28 s (20 atoms, 72 k-points) on 16 vCPUs (AMD EPYC), summing to 1.8 min.", "r²SCAN relaxation, 5 runs (10 atoms): from 11 s (60 k-points, 7 steps) to 27 s (168 k-points, 11 steps) on 16 vCPUs (AMD EPYC), summing to 95 s.", "r²SCAN single point with band energies (10 atoms, 196 k-points, bands at 291 k-points): 16 s on 16 vCPUs (AMD EPYC).", "r²SCAN single point with density of states (10 atoms, 96 k-points, 768-point k-mesh for the density of states): 17 s on 16 vCPUs (AMD EPYC).", "r²SCAN+SOC single point with density of states (10 atoms, 96 k-points, 768-point k-mesh for the density of states): 67 s on 16 vCPUs (AMD EPYC).", "Together these used 85 vCPU-minutes."]}}